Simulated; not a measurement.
{"formula": "TbPdAs", "space_group": "Pnma", "property": "phonon-limited electrical resistivity", "method": {"name": "An attempt at harmonic phonons and their coupling to the electrons by linear response in r²SCAN, without spin–orbit coupling, and then at the Boltzmann equation, whose result our own script scales to the converged plasma energy", "program": "our DFT code", "known_error": "In our tests it gave 0.35 to 1.6 times the measured resistivities of 37 compounds, and typically 0.85 times, but no crystal in those tests has 4f moments. Those runs had passed the checks that this one failed."}, "notes": ["Our DFT code relaxed the crystal again in r²SCAN, where its volume is the same. Linear response gave its harmonic phonons and their coupling to the electrons, on a mesh that stands for a supercell 13 Å wide. The electrons' smearing of 0.4 eV, with which the phonons were calculated, can hide a weak charge-density wave. For the sums over the Fermi surface, the phonons and their coupling were interpolated onto a much denser mesh.", "The 4f moments of Tb, which would scatter the carriers too, are left out.", "The remaining notes are on the crystal's structure and ground state.", "Tb is calculated as trivalent, with its 4f electrons held in the core, so their moment and levels are left out. Its PAW file is pslibrary's, regenerated with an added f projector that was set by agreement with VASP."], "caution": "Some of these results are doubtful; see the notes after them.", "structure": {"cell": {"a": 7.083, "b": 4.133, "c": 7.91}, "sites": [["Tb", "4c", 0.0297, 0.25, 0.1936], ["Pd", "4c", 0.144, 0.25, 0.5631], ["As", "4c", 0.2488, 0.25, 0.8811]], "relaxed_in": "r²SCAN", "starting_structure": "a calculated one from the Materials Project"}, "values": {"resistivity_300K_microohm_cm": null}, "ground_state": {"method": "r²SCAN", "program": "our DFT code", "energy_above_hull_meV_per_atom": 0, "magnetic_order_without_4f_moments": "none"}, "notes_on_the_results": {"notes": ["No value is given. It is a semimetal or a poor metal, with a plasma energy of 0.4 eV in r²SCAN, whose few carriers depend too much on the functional and the mesh. There were 2 runs, in which the phonons' mesh, the k-points and the Fermi surface's mesh stood for supercells of the following widths. At 11, 34 and 92 Å, the run couldn't be completed. At 13, 27 and 108 Å, the plasma energy was too low, and λ was 0.013.", "Its Fermi surface has features that are too fine for the mesh. The run's numbers follow all the same. They may be far off.", "By the Boltzmann equation, phonons give a perfect crystal 105 μΩ cm at 300 K, as the inverse of its mean conductivity. It is 342 along a, 48.7 along b and 197 along c.", "Carriers, in r²SCAN: a plasma energy of 0.38 eV, 0.01 states per eV per atom at the Fermi level, and a root mean square speed of 0.43 × 10⁶ m/s. The plasma energy is a root mean square over directions. It is 0.247 along a, 0.516 along b and 0.324 along c. The density of states is averaged over much less than 0.1 eV, and a mean over that range differs from it.", "Scattering: λ = 0.01, and λ_tr = 0.02 with each collision counted by how much it turns the current. Half of λ_tr comes from phonons under 16.2 meV. The lifetime, by Drude's formula, is 323 fs.", "In μΩ cm, the resistivity is 1207 λ_tr over the square of the plasma energy in eV, times 0.96 for how fully 300 K excites the phonons, and times 0.83 for the rest: the current favours the states that scatter least, and the bands change within kT of the Fermi level. With only the temperature and the phonons' excitation changed, as in Ziman's formula, it rises by 0.359% per K at 300 K, and falls to 17.1 μΩ cm at 77 K, where that formula errs high. Half of the resistivity at 77 K comes from phonons under 12.2 meV.", "The mean free path, weighted by the current, is 117 nm. A square wire 8 nm wide along b, the best of three directions at right angles, would have 256 μΩ cm, if its walls scatter every electron diffusely. Wires in other directions may differ: in our two tests on cubic metals, they gave up to 7% more in NiAl, and about twice as much in ReO₃.", "By Drude's formula, the resistivity is scaled from the plasma energy on the Fermi surface's mesh to the converged one. The mean free path isn't scaled, and its change with the mesh isn't given. With an eighth of the points on the mesh for the Fermi surface, the resistivity comes out 75% higher, and changes by up to 86% along single directions, and the wire's differs by 3%. That is usually mostly the coarser mesh's own error, and no error bar. The density of states on the mesh for the Fermi surface is 60% above the converged one, so λ is probably about as much too high. The figure that is given for the states at the Fermi level is the converged one, and not the mesh's. These numbers are from the run at 13, 27 and 108 Å. At q = (0, 0, 0.5), q = (0, 0.5, 0.5), q = (0.5, 0, 0) and q = (0.5, 0.5, 0) in the reciprocal axes of the cell that is given, where a distortion would double the primitive cell, the phonons are merely interpolated, so an instability there could be missed. The usual correction of the interpolated phonons, from a finer mesh of k-points, couldn't be had, so they are interpolated plainly, which can put λ a fifth or more off.", "The remaining notes are on the crystal's structure and ground state.", "The ground state's bands, in r²SCAN, touch or overlap only slightly, and that functional can close a real gap."]}, "run_times": {"this_property": ["Our DFT code, r²SCAN single point, 2 runs (12 atoms): 13 s (54 k-points) and 29 s (192 k-points) on 4 vCPUs (Intel Xeon).", "Our DFT code, r²SCAN single point (12 atoms, 400 k-points): 14 s on 16 vCPUs (Intel Xeon).", "Our DFT code, r²SCAN relaxation (12 atoms, 90 k-points, 2 steps): 5 s on 16 vCPUs (AMD EPYC).", "Our DFT code, r²SCAN DFPT electron–phonon coupling with its ground state, Boltzmann resistivity and Eliashberg equations, stopped by an error (12 atoms, 216 k-points, 8-point q-mesh): 81 min on 60 vCPUs (Intel Xeon).", "Our DFT code, r²SCAN DFPT electron–phonon coupling with its ground state, Boltzmann resistivity and Eliashberg equations (12 atoms, 64 k-points, 8-point q-mesh, 4,096-point fine k- and q-mesh): 32 min on 60 vCPUs (Intel Xeon).", "Together these used 113 vCPU-hours."]}}